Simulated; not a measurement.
{"formula": "Rb3KTl2I6", "space_group": "C2/m", "property": "band gap", "method": {"name": "HSE06, without phonons or spin–orbit coupling, but for the values that name the coupling", "program": "dft", "known_error": "In our tests on ten halides of Tl or Pb, HSE06 without spin–orbit coupling missed the measured gap by 0.3 eV on average, either way."}, "notes": ["The change that spin–orbit coupling makes to the gap is from HSE06 made self-consistent with it.", "In our tests on five halides of Tl or Pb, HSE06's gap with the coupling was 0.4 to 1.0 eV narrower than the measured one.", "Coordinates of k are in the reciprocal axes of the conventional cell."], "values": {"band_gap_eV": 4.2, "gap_type": "direct", "valence_top_at": "zone-boundary point k = (0, 0, 0.5)", "conduction_bottom_at": "zone-boundary point k = (0, 0, 0.5)", "least_direct_gap_eV": 4.2, "band_gap_with_spin_orbit_eV": 3.83, "least_direct_gap_with_spin_orbit_eV": 3.83}, "structure": {"cell": {"a": 8.744, "b": 15.143, "c": 8.743, "beta": 109.47}, "sites": [["Rb", "2a", 0, 0, 0], ["Rb", "4g", 0, 0.3322, 0], ["K", "2d", 0, 0.5, 0.5], ["Tl", "4h", 0, 0.1662, 0.5], ["I", "4i", 0.247, 0, 0.739], ["I", "8j", 0.2455, 0.3336, 0.7377]], "relaxed_in": "r²SCAN+rVV10", "starting_structure": "a calculated one from the Alexandria database"}, "ground_state": {"method": "r²SCAN+rVV10", "program": "dft", "energy_above_hull_meV_per_atom": 11, "band_gap_eV": 3.78, "band_gap_with_spin_orbit_eV": 3.41, "magnetic_order": "none"}, "run_times": {"this_property": ["HSE06 single point with band energies, 2 runs (12 atoms): 20 s (8 k-points, bands at 1 k-point) and 32 s (12 k-points, bands at 4 k-points) on 16 vCPUs (Intel Xeon).", "HSE06+SOC single point with band energies (12 atoms, 8 k-points, bands at 1 k-point): 62 s on 32 vCPUs (Intel Xeon).", "Together these used 47 vCPU-minutes."]}}